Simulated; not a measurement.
{"material": "amorphous Hf₇₈Sc₂₂ oxide", "nominal_atomic_percent": {"Hf": 26.99, "O": 65.4, "Sc": 7.61}, "how_its_cells_were_made": "The learned potential PET-MAD-S 1.6 cooled 6 melts of about 103 atoms (starting temperature 4200 to 4500 K) at 91 to 300 K/ps, with its pressure corrected to DFT's, to 45% of their starting temperature, and then to 300 K in a few ps. VASP, in r²SCAN+rVV10 without spin, then relaxed each glass's atoms and volume at 0 K. Springs kept the hot anions from pairing. So fast a quench leaves more disorder than a real glass has, and the composition may really crystallise or unmix.", "cell": "Number 6 of 6. One cell's values scatter about the glass's.", "atoms_in_the_cell": {"Hf": 28, "O": 68, "Sc": 8}, "structure": {"method": "A learned potential's quench, last relaxed in r²SCAN+rVV10 by our DFT code.", "cubic_cell_side_angstrom": 10.885, "positions_angstrom": {"Hf": [[1.49, 6.66, 7.59], [0.05, 1.41, 7.11], [5.89, 2.3, 9.79], [0.51, 1.2, 0.65], [4.37, 5.03, 2.06], [7.65, 1.68, 7.07], [1.75, 5.82, 3.79], [9.65, 7.7, 2.0], [4.82, 8.57, 0.12], [8.19, 10.35, 10.29], [7.33, 5.58, 2.54], [2.05, 1.88, 3.69], [9.36, 4.93, 7.45], [4.94, 5.59, 9.78], [8.92, 3.15, 9.92], [6.65, 7.88, 7.3], [1.67, 3.56, 9.0], [0.43, 9.19, 10.65], [2.59, 9.91, 8.45], [3.88, 2.2, 7.14], [5.34, 2.72, 4.21], [8.19, 2.17, 2.04], [8.29, 6.95, 9.91], [2.07, 6.65, 0.2], [1.9, 8.98, 5.17], [9.98, 7.13, 5.13], [4.62, 5.67, 5.99], [10.07, 3.17, 4.38]], "O": [[4.07, 4.11, 0.28], [3.7, 3.14, 2.79], [2.83, 5.42, 6.63], [6.31, 7.17, 10.01], [0.67, 10.42, 7.55], [0.28, 7.26, 0.72], [10.14, 10.88, 10.28], [8.25, 8.81, 8.7], [1.7, 10.66, 3.97], [8.47, 6.39, 1.04], [5.09, 6.47, 7.81], [1.16, 3.89, 4.08], [2.59, 5.55, 9.39], [8.67, 3.96, 3.01], [6.52, 1.56, 5.42], [9.78, 2.41, 0.68], [6.18, 7.34, 2.75], [5.86, 4.58, 3.61], [8.03, 0.32, 1.27], [1.85, 2.5, 7.28], [2.46, 0.98, 1.82], [7.73, 1.21, 9.29], [4.17, 9.04, 9.27], [3.58, 0.23, 7.23], [5.87, 7.33, 5.45], [0.27, 1.78, 2.66], [9.29, 5.11, 9.69], [6.09, 9.97, 3.84], [10.69, 9.23, 5.23], [3.62, 2.67, 9.11], [3.79, 6.06, 4.02], [4.93, 3.71, 6.06], [1.55, 2.79, 10.86], [1.76, 10.78, 10.16], [3.77, 1.59, 4.97], [9.45, 2.78, 6.28], [0.45, 4.89, 7.98], [8.06, 3.43, 8.06], [6.29, 9.78, 6.96], [5.72, 1.67, 7.86], [0.35, 10.04, 1.68], [2.46, 8.42, 7.05], [9.0, 1.44, 3.8], [2.44, 8.6, 0.52], [9.23, 8.59, 0.07], [7.34, 2.97, 0.27], [0.47, 1.57, 5.14], [9.02, 9.27, 3.12], [4.11, 6.71, 0.59], [8.52, 6.82, 3.66], [5.95, 4.16, 9.17], [7.93, 6.31, 7.89], [5.02, 1.16, 0.3], [1.2, 6.95, 5.45], [9.74, 5.14, 5.45], [3.87, 9.35, 5.06], [1.24, 7.97, 9.24], [2.25, 5.52, 1.86], [6.28, 1.83, 2.68], [6.48, 9.62, 0.21], [4.41, 9.51, 1.92], [8.35, 8.24, 5.95], [2.4, 8.12, 3.38], [10.37, 7.19, 7.24], [10.66, 2.5, 8.88], [0.04, 6.76, 3.28], [9.11, 0.32, 7.05], [6.09, 5.22, 1.05]], "Sc": [[3.44, 2.31, 0.66], [9.73, 9.28, 7.18], [2.39, 9.81, 2.17], [6.05, 10.83, 1.89], [4.55, 8.15, 3.64], [10.37, 10.78, 3.67], [7.37, 8.48, 4.14], [5.21, 10.67, 5.65]]}}, "density": {"method": "The volume that VASP's r²SCAN+rVV10 gave after the learned potential's quench.", "known_error": "It was 4% from the measured density (root mean square) in 45 oxide glasses and dense films.", "g_per_cm3": 8.3}, "thermal_conductivity": {"method": "Calculated by the harmonic theory of Allen and Feldman, in r²SCAN+rVV10 without spin, by our plane-wave PAW DFT code. That relaxed the cell's atoms again at its volume, to 0.003 eV/Å, and found its force constants by perturbation theory, at 500 eV and Γ. They were interpolated to 4×4×4 wavevectors, with the long-ranged forces of the Born charges. A mode's diffusivity sums its couplings to the others by the heat flux, and we gave that sum's delta function a Gaussian's standard deviation of 1.1 meV, which is four spacings of the lower half of the modes. The modes have Bose–Einstein statistics, and the structure is frozen at every temperature. Anharmonicity, the long free paths of sound waves, any electrons' heat and a film's interfaces are left out.", "known_error": "It usually reads low, and it failed its check on films. For about 55 bulk oxide glasses at room temperature, it gave a median 0.8 of the measured value, and 0.65 to 1.1 for eight in ten. About a quarter of those were measured as diffusivities, which we multiplied by our own heat capacities. For 19 oxide and nitride films the median was 0.8 too, but that range was 0.5 to 1.6, and it predicted the changes between one laboratory's films no better than assuming none. In–Zn and In–Ga–Zn oxides read 0.45 to 0.75, and no oxide of Hf or Zr could be checked. Other temperatures are nearly unchecked, and the cold values can be much lower still, as Si₃N₄'s was at 100 K.", "at_300_k_w_per_m_k": 0.83, "along_x_y_and_z_at_300_k_w_per_m_k": [0.86, 0.792, 0.837], "by_temperature_w_per_m_k": {"100 K": 0.398, "150 K": 0.557, "200 K": 0.678, "250 K": 0.767, "300 K": 0.83, "400 K": 0.908, "500 K": 0.952, "600 K": 0.978}}, "dielectric_response": {"method": "Perturbation theory in r²SCAN+rVV10 by our DFT code, on a shifted 2×2×2 mesh, with the ions' part from the harmonic modes at Γ. One soft mode can dominate that part in a cell.", "known_error": "These weren't themselves checked against measurements. In 356 oxide cells both constants were a median 2% above those of a method in VASP, whose static constant erred by about 25% against measured oxides. That one was 1.6 to 1.8 times too high for five of nine films with much La or Zr, and only 0.4 to 0.6 of the four highest measured constants, those of Nb₂O₅, SrTa₂O₆, LaLuO₃ and a bismuth borate.", "electronic_dielectric_constant": 4.33, "static_dielectric_constant": 19.7, "mean_born_charges_e": {"Hf": 4.96, "O": -2.48, "Sc": 3.75}}, "notes_on_the_results": {"remarks": ["1 of the 6 melts showed Bragg peaks at first, and ended amorphous only when cooled again, faster."]}, "run_times": ["r²SCAN+rVV10 relaxation, perturbation theory with a field and Allen–Feldman sums in our DFT code (104 atoms): 866 s on 16 vCPUs (AMD EPYC)."]}